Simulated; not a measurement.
{"formula": "MgTe", "space_group": "P6_3mc", "property": "the cohesive energy, and the share of it that comes from correlation", "method": {"name": "AFQMC on cohesion, starting from the crystal as relaxed in r²SCAN+rVV10", "program": "Our DFT code; VASP 6.6.1", "as_run": ["Our DFT code calculated the energy by auxiliary-field quantum Monte Carlo (AFQMC) for the structure that r²SCAN+rVV10 relaxed, in a supercell of 12 atoms at one k-point, with a basis made from PBEsol's orbitals. VASP carried it to the infinite crystal by the random-phase approximation (RPA) on Hartree–Fock orbitals."], "by_quantity": ["cohesive energy: AFQMC"], "in_general": "Auxiliary-field quantum Monte Carlo (AFQMC), without a constraint, in a supercell of up to 168 electrons, carried to the infinite crystal by Hartree–Fock and the random-phase approximation (RPA). It leaves out vibrations and spin–orbit coupling. Our DFT code does the random walk, with harder atomic datasets than a ground state's, at their own cutoff. VASP gives Hartree–Fock and the RPA. Our own scripts choose the supercells, extrapolate in the basis and the k-mesh, and add the parts.", "caveats": ["The error is judged from tests against measurements, the walk's noise and the supercell's shape."]}, "notes": ["Our DFT code calculated the energy by auxiliary-field quantum Monte Carlo (AFQMC) for the structure that r²SCAN+rVV10 relaxed, in a supercell of 12 atoms at one k-point, with a basis made from PBEsol's orbitals. VASP carried it to the infinite crystal by the random-phase approximation (RPA) on Hartree–Fock orbitals.", "All of these leave out spin–orbit coupling, which lowers a free atom of Te. That would make a measured cohesive energy lower by up to 0.13 eV per atom, which the error doesn't include.", "The error is judged from tests against measurements, the walk's noise and the supercell's shape. Much of it cancels between two forms of one formula, whose corrections have differed by about 0.02 eV per atom in our runs. The walk had 156 orbitals, and was carried to a complete basis by walking with more for each electron in a cell of 4 atoms."], "values": {"cohesive_energy_by_AFQMC_in_eV_per_atom": 3.06, "correction_by_AFQMC_to_the_cohesive_energy_in_eV_per_atom": -0.13, "share_of_the_cohesive_energy_that_comes_from_correlation_in_%": 32}, "structure": {"cell": {"a": 4.559, "c": 7.426}, "sites": [["Mg", "2b", "1/3", "2/3", 0], ["Te", "2b", "1/3", "2/3", 0.3762]], "relaxed_in": "r²SCAN+rVV10", "starting_structure": "a measured one from the Crystallography Open Database"}, "notes_on_the_results": {"notes": ["Cohesive energy by AFQMC: 3.06 ± 0.06 eV per atom, from free atoms that are calculated in the same way, without zero-point motion.", "r²SCAN+rVV10 itself gives 3.19 eV per atom, so the correction by AFQMC is −0.13 ± 0.06.", "On the same structure, Hartree–Fock gives 2.07 eV per atom, and with the RPA's correlation on its orbitals it gives 2.85. The walk adds 0.21 to that, since the RPA overstates the free atoms' correlation more than the crystal's. So correlation gives 32 ± 1% of the cohesive energy."], "on_the_method": {"uncertainty_of_the_calculation": {"cohesive energy": "0.06 eV per atom"}}}, "run_times": {"this_calculation": ["Our DFT code, PBEsol ground state (4 atoms, 32 k-points): 1 s on 4 vCPUs (AMD EPYC).", "Our DFT code, free-projection AFQMC energy with its PBEsol orbitals, 4 runs (1 k-point): from 23 s (4 atoms, 16 correlated electrons, 52 orbitals, statistical error of 0.5 meV per atom) to 7.0 min (12 atoms, 48 correlated electrons, 156 orbitals, statistical error of 0.4 meV per atom) on 16 vCPUs (AMD EPYC), summing to 12 min."]}}